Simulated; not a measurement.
{"formula": "Cs2Sb4O7", "space_group": "P-1", "property": "orbital make-up of the electronic states", "method": {"name": "r²SCAN, with Löwdin's projections of the states", "program": "our DFT code", "known_error": "In our tests on 61 crystals, our DFT code and VASP agreed within 0.05 eV on a centre and 1 point on a share nine times in ten, but another choice of orbitals often changes a share by 10 to 60% of itself, and typically moves a centre by 0.1 eV, or by 0.3 for an early metal's d and 0.7 for a metal's p."}, "notes": ["Our DFT code projects the states on free atoms' orbitals, made orthogonal by Löwdin's method, and our own script averages over energy, so counts and shares are approximate.", "A shell's centre is the mean energy of the middle 80% of its filled states, over all its element's atoms, and its marks are the means around their 10% and 90% points. Its count includes its share of the bonds, so a formally empty shell has one too.", "What a shell has below the lowest energy that is counted, as in the 2s bands of N, O and F, is left out, so its count can be short.", "Energies are from the valence-band top, and states are counted down to −12 eV, or −17 for Cs 5p and Sb 5s. A shell may have gaps between its marks, so its centre is a mean and needn't be a level. Weight in a distant band can pull a mark far out, and the centre too.", "The shares of the highest filled and the lowest empty state are means over any states that are degenerate with them. Those within 0.3 eV can differ, since a flatter band nearby can outweigh that state.", "The rest of the states lies in shells that aren't named, such as most elements' outer s, or in no orbital, as between the atoms. Most metals' empty p shells aren't projected on, so their neighbours' counts and shares take in part of that weight.", "The empty d shell of Cs isn't projected on, so the other atoms' shares take in part of that weight.", "These states are calculated without spin–orbit coupling, which would split Cs 5p and Sb 5p.", "The remaining notes are on the crystal's structure and ground state.", "The gap in r²SCAN is typically 20 to 30% too narrow, by our tests."], "structure": {"cell": {"a": 7.269, "b": 8.35, "c": 10.192, "alpha": 102.5, "beta": 93.74, "gamma": 101.68}, "sites": [["Cs", "2i", 0.1832, 0.313, 0.4603], ["Cs", "2i", 0.2282, 0.6893, 0.8436], ["Sb", "2i", 0.0374, 0.8336, 0.2288], ["Sb", "2i", 0.2285, 0.1467, 0.0521], ["Sb", "2i", 0.3304, 0.5768, 0.1627], ["Sb", "2i", 0.4656, 0.0436, 0.6544], ["O", "2i", 0.0271, 0.0633, 0.1537], ["O", "2i", 0.0971, 0.5976, 0.2444], ["O", "2i", 0.0822, 0.2793, 0.9614], ["O", "2i", 0.3, 0.8756, 0.1836], ["O", "2i", 0.3338, 0.0118, 0.457], ["O", "2i", 0.3367, 0.3515, 0.2037], ["O", "2i", 0.496, 0.2927, 0.6722]], "relaxed_in": "r²SCAN", "starting_structure": "a calculated one from the Open Quantum Materials Database"}, "values": {"filled_shells": {"Cs 5p": {"electrons_per_atom": 5.9, "centre_eV": -7.72, "lower_mark_eV": -8.1, "upper_mark_eV": -7.1}, "Sb 5s": {"electrons_per_atom": 1.4, "centre_eV": -6.22, "lower_mark_eV": -9.0, "upper_mark_eV": -0.5}, "Sb 5p": {"electrons_per_atom": 1.6, "centre_eV": -3.23, "lower_mark_eV": -5.5, "upper_mark_eV": -0.5}, "O 2p": {"electrons_per_atom": 5.1, "centre_eV": -2.78, "lower_mark_eV": -6.3, "upper_mark_eV": -0.9}}, "shares_within_0.3_eV_of_the_valence_band_top_percent": {"O 2p": 54, "Sb 5p": 22, "Sb 5s": 19, "the rest": 4}, "shares_within_0.3_eV_of_the_conduction_band_bottom_percent": {"Sb 5p": 55, "O 2p": 14, "Sb 5s": 3, "the rest": 28}, "shares_of_the_highest_filled_state_percent": {"O 2p": 54, "Sb 5p": 21, "Sb 5s": 20, "the rest": 5}, "shares_of_the_lowest_empty_state_percent": {"Sb 5p": 53, "O 2p": 12, "Sb 5s": 3, "the rest": 31}}, "ground_state": {"method": "r²SCAN", "program": "our DFT code", "energy_above_hull_meV_per_atom": 0, "magnetic_order": "none"}, "notes_on_the_results": {"notes": ["The highest energy at which Cs 5p holds most of the states is −7.39 eV, with no empty range between that and the next filled states.", "The remaining notes are on the crystal's structure and ground state.", "An estimate puts this formula's other structure higher. It rests on a stored DFT result in our DFT code's r²SCAN+rVV10, shifted by a fit to the scale of our DFT code's r²SCAN. Only the shift depends on a structure that a learned potential relaxed."]}, "run_times": {"this_property": ["Our DFT code, r²SCAN single point with density of states (26 atoms, 48 k-points, 336-point k-mesh for the density of states): 3.2 min on 16 vCPUs (Intel Xeon)."]}}